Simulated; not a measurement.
{"formula": "Y3Mg2Pt3", "space_group": "P6_3/mcm", "property": "relaxed structure and formation energy", "method": {"name": "r²SCAN", "program": "our DFT code", "known_error": "On alloys and other crystals with few anions or none in our tests, it missed measured formation enthalpies by 0.05 eV per atom and volumes by 1.5% on average. Its competing phases and elements may have used any of our builds. Put on one zero, their energies agreed within 0.13 meV per atom in nine of ten, but about one magnetic run in fifty ended in another state."}, "notes": ["A learned potential took the relaxation's first steps, and DFT finished it. No distortion of lower symmetry was looked for, except any that an order of spins or orbitals brings, so the crystal may be unstable against one.", "The values with spin–orbit coupling rest on a further run, with no atom moved. All the others leave it out. In our tests on six compounds, our DFT code and VASP differed by 0.01 eV per atom on average in the coupling's effect on the formation energy.", "The hull is built from a list of measured and predicted phases of these elements, in the same method. Most of those were relaxed by a learned potential and then loosely by DFT, which in a few left the potential's cell as it was.", "In our tests the cohesive energies of 22 transition metals missed by 0.4 eV per atom on average, and a compound carries its elements' errors in proportion.", "The states at the Fermi level are averaged over about 0.1 eV.", "The formation energy is relative to hcp Y (ferromagnetic in r²SCAN, unlike the real metal; the moments lower that metal by about 40 meV per Y atom), hcp Mg and fcc Pt.", "Our list of phases has no other structure of this formula, so none was compared."], "values": {"formation_energy_eV_per_atom": -1.061, "energy_above_hull_meV_per_atom": 39, "cohesive_energy_eV_per_atom": 5.16, "band_gap_eV": 0.0, "states_at_fermi_level_per_eV_per_atom": 0.67, "unenhanced_sommerfeld_coefficient_mJ_per_K2_per_mol_of_atoms": 1.57, "density_g_per_cm3": 8.61, "volume_Å3_per_atom": 21.72, "magnetic_order": "none", "formation_energy_with_spin_orbit_eV_per_atom": -1.038, "band_gap_with_spin_orbit_eV": 0.0, "states_at_fermi_level_with_spin_orbit_per_eV_per_atom": 0.67, "dimensions_of_bonding": 3, "is_polar": false, "nearest_neighbours_Å": {"Y–Pt": 2.83, "Mg–Mg": 2.88}, "neighbours": {"Y": "5 Pt (1 at 2.83, 2 at 2.88 and 2 at 3.03 Å), 4 Mg at 3.38 Å and 4 Y at 3.68 Å", "Mg": "2 Mg at 2.88 Å, 6 Pt at 2.96 Å and 6 Y at 3.38 Å", "Pt": "5 Y (1 at 2.83, 2 at 2.88 and 2 at 3.03 Å) and 4 Mg at 2.96 Å"}, "shortest_distances_of_other_pairs_Å": {"Pt–Pt": 3.44}, "lowest_mixture_of_other_formulas": [{"formula": "YMgPt", "space_group": "Pnma", "share_of_atoms": 0.75, "formation_energy_eV_per_atom": -1.016, "structure_is_from": "our own calculations"}, {"formula": "YPt", "space_group": "Pnma", "share_of_atoms": 0.25, "formation_energy_eV_per_atom": -1.351, "structure_is_from": "the Materials Project"}], "energy_above_that_mixture_meV_per_atom": 39}, "structure": {"cell": {"a": 8.347, "c": 5.759}, "sites": [["Y", "6g", 0.274, 0, 0.25], ["Mg", "4d", "1/3", "2/3", 0], ["Pt", "6g", 0.6132, 0, 0.25]], "relaxed_in": "r²SCAN", "before_relaxation": {"source": "a calculated one from the Alexandria database", "space_group": "P6_3/mcm", "cell": {"a": 8.385, "c": 5.765}, "sites": [["Y", "6g", 0.2704, 0, 0.25], ["Mg", "4d", "1/3", "2/3", 0], ["Pt", "6g", 0.6118, 0, 0.25]]}}, "notes_on_the_results": {"notes": ["No lower state came from starting with parallel or opposed spins."]}, "run_times": {"relaxation_and_ground_state": ["The learned potential PET-MAD, first guess at the structure, which DFT may not use (16 atoms): 14 s on 4 vCPUs (Intel Xeon).", "Our DFT code, r²SCAN single point, 8 runs (16 atoms): from 28 s (150 k-points, light settings) to 92 s (150 k-points, spin-polarised, light settings) on 4 vCPUs (Intel Xeon), summing to 7.3 min.", "Our DFT code, r²SCAN single point, 4 runs (spin-polarised, light settings): from 20 s (32 atoms, 75 k-points) to 56 s (32 atoms, 108 k-points) on 16 vCPUs, summing to 2.1 min.", "Our DFT code, r²SCAN relaxation (16 atoms, 175 k-points, 5 steps): 10 s on 16 vCPUs (AMD EPYC).", "Our DFT code, r²SCAN single point with band energies (16 atoms, 175 k-points, bands at 78 k-points): 10 s on 16 vCPUs (AMD EPYC).", "Our DFT code, r²SCAN single point with density of states (16 atoms, 80 k-points, 640-point k-mesh for the density of states): 13 s on 16 vCPUs (AMD EPYC).", "Our DFT code, r²SCAN+SOC single point with density of states (16 atoms, 80 k-points, 640-point k-mesh for the density of states): 41 s on 16 vCPUs (Intel Xeon).", "Together these used 84 vCPU-minutes."]}}